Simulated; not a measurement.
{"formula": "Cu2B2SeS3", "space_group": "C2", "property": "point defect", "of": {"defect": "S on B's site"}, "method": {"name": "r²SCAN supercell at one k-point, searched from several starting structures in PBEsol, corrected for its size, and set against HSE06's band edges", "program": "VASP 6.6.1, with our DFT code for the band edges and the permittivity, and pydefect 0.10.1 for the correction", "known_error": "This sort of defect wasn't checked systematically, but donors' levels deeper than 0.1 eV were 0.4 eV from measured ones on average, and anion vacancies' 0.6 eV; formation energies were 0.5 eV off for Schottky and Frenkel pairs, nearly all in halides, and a like calculation of neutral oxygen vacancies was 0.8 eV off."}, "notes": ["Charges from +3 to −3 were calculated, in a supercell of 64 atoms whose images lie 10.2 Å apart. There, at one mean-value k-point, away from Γ, VASP relaxed 25 defect structures with PBEsol, and then, with r²SCAN, the best at each charge that the defect held. A relaxation stops, often at its first step in the second functional, once it is predicted to gain under 4 meV more in the first or 8 meV in the second, and that gain is counted. One that runs out of steps may have up to 50 meV left. The size correction (after Kumagai and Oba) uses a static permittivity of 9.2 to 9.5 by axis.", "Each charge's spin was chosen at a k-point that splits degenerate levels, and in PBEsol unless another came close there, so a higher one may be the true one. Only the nearest neighbours are listed, so longer bonds may be left out. HSE06 often makes so wide a gap too narrow, by a few tenths of an eV or, in the widest, by over 2 eV, so levels may lie further from one edge or both than is given, and one just inside the true gap may be missed. The edges' error also passes into the formation energies of charged states, and of those with a shallow or localised carrier.", "The remaining notes are on the crystal's structure and ground state.", "r²SCAN puts Cu's and Ag's filled d levels too high, so such a compound's gap is typically 0.6 to 1.1 eV too narrow, and can close."], "caution": "Some of these results are doubtful; see the notes after them.", "values": {"host_band_gap_eV": 2.57, "stable_charges": [0, -1, -2, -3], "further_charges_may_be_stable": true, "transition_levels": [{"charges": "0/-1", "above_valence_band_eV": null, "below_conduction_band_eV": null}, {"charges": "-1/-2", "above_valence_band_eV": 1.76, "below_conduction_band_eV": 0.81}, {"charges": "-2/-3", "above_valence_band_eV": 2.27, "below_conduction_band_eV": 0.3}], "formation_energy_with_fermi_level_at_valence_band_top_eV": {"0": null, "-1": 5.12, "-2": 6.89, "-3": 9.15}, "formation_energy_with_fermi_level_in_mid_gap_eV": 3.84, "growth_for_these_energies": {"favours_the_defect": "most", "chemical_potentials_from_elements_at_0_K_eV": {"S": -0.58, "B": -0.38}, "in_equilibrium_with": ["the phases into which the crystal would decompose, in its place", "solid BS from our own calculations", "solid B₂S₃ from our own calculations"]}, "opposite_growth": {"chemical_potentials_from_elements_at_0_K_eV": {"S": -0.66, "B": -0.3}, "in_equilibrium_with": ["the phases into which the crystal would decompose, in its place", "solid BS from our own calculations", "solid CuBS₂ from the Materials Project", "solid CuB₄S₂ from our own calculations"], "adds_to_formation_energy_eV": 0.15}, "unpaired_electrons": {"0": 1, "-1": null, "-2": 1, "-3": 0}}, "structure": {"cell": {"a": 10.436, "b": 5.014, "c": 5.116, "beta": 118.37}, "sites": [["Cu", "4c", 0.1335, 0, 0.8728], ["B", "4c", 0.1283, 0.5226, 0.3879], ["Se", "2a", 0, 0.3104, 0], ["S", "2b", 0, 0.7168, 0.5], ["S", "4c", 0.2499, 0.7674, 0.3059]], "relaxed_in": "r²SCAN", "starting_structure": "a calculated one from the Open Quantum Materials Database"}, "ground_state": {"method": "r²SCAN", "program": "our DFT code", "energy_above_hull_meV_per_atom": 21, "magnetic_order": "none"}, "notes_on_the_results": {"notes": ["Aligned by the mean electrostatic potential, HSE06's valence-band top lies 0.67 eV below r²SCAN's, and its conduction-band bottom 0.08 eV above r²SCAN's, whose gap is 1.82 eV with the supercell's settings. Unless it is said below, a deep level stays put while those edges move, so its depth changes by that edge's shift.", "It isn't clear whether one of its orbitals shifts with a band edge from r²SCAN to HSE06, which leaves its donor level (between 2.16 and 2.57 eV below the conduction-band bottom) and its acceptor level (between 0.60 and 1.27 eV above the valence-band top) unsettled.", "At a charge of +1, it has 3 S at 2.08 to 2.49 Å and 1 Se at 2.54 Å, where B had 3 S at 1.95 Å and 1 Se at 2.08 Å, and lies 0.5 Å off the site. At a charge of 0, with one unpaired electron and 42% of the atoms' spin on two S, it has 2 S at 2.09 to 2.21 Å and 2 Cu at 2.41 Å, where B had 3 S at 1.95 Å and 1 Se at 2.08 Å (of which 1 Se is now 3.35 Å away and 1 S is now 2.82 Å away), and lies 1.4 Å off the site. At a charge of −1, it has 2 S at 2.00 to 2.39 Å and 1 Cu at 2.33 Å, where B had 3 S at 1.95 Å and 1 Se at 2.08 Å (of which 1 Se is now 3.17 Å away and 1 S is now 2.85 Å away), and lies 1.2 Å off the site, and one S atom has moved 0.8 Å away from the defect's site. At a charge of −2, with one unpaired electron and 44% of the atoms' spin on two S, it has 1 S at 1.99 Å and 1 Cu at 2.34 Å, where B had 3 S at 1.95 Å and 1 Se at 2.08 Å (of which 1 Se is now 3.12 Å away and 2 S are now 2.56 to 2.88 Å away), and lies 1.3 Å off the site, and one S atom has moved 1.0 Å away from the defect's site. At a charge of −3, it has 1 S at 2.04 Å and 2 Cu at 2.31 Å, where B had 3 S at 1.95 Å and 1 Se at 2.08 Å (of which 1 Se is now 3.06 Å away and 2 S are now 2.58 to 2.97 Å away), and lies 1.4 Å off the site, and one S atom has moved 1.2 Å away from the defect's site.", "These energies put the crystal 21 meV per atom above its competing phases of other formulas, which is within the functional's error, so it is taken as level with them, which narrows the chemical potentials' range or fixes them.", "At a charge of 0 the defect can capture an electron from the conduction-band bottom, which frees 1.30 eV. Its luminescence isn't settled, since its level (0/−1) turns on whether one of its orbitals moves with a band edge, which is in doubt, so these numbers are only for information. The atoms then move, by 5.1 amu^½ Å in mass-weighted distance, and give 0.09 eV to phonons, so the emission peaks at 1.21 eV. They relax too little within the cell for the phonons' energy to be told from noise, but by a classical estimate the band is 0.16 eV wide at half its height at 300 K. As it came, that energy is 57 meV, for a Huang–Rhys factor of 1.5, which is only for information. The two states' parabolas cross 4.2 eV up, which is the classical barrier to capture without light. Any error in HSE06's gap passes into these energies.", "The spin isn't settled, since with two unpaired electrons the charge of −1 lies only about 0.02 eV higher than with none. Not every starting structure settled in the search for a distortion that traps a hole at a charge of −1, so a lower state at a charge of 0 may have been missed.", "These further numbers aren't settled. At a charge of 0 the search for a trapped hole found one that is bound by 0.77 eV, but its level reached the gap's other edge, where this method can't follow it. The distortion that traps the hole costs 0.13 eV, so that its light would peak at 1.66 eV.", "The energy at a charge of +1 turns on whether one of its orbitals shifts with a band edge from r²SCAN to HSE06, so neither that nor its levels are settled. Whether a charge more positive than 0 is stable isn't known, since that turns on an energy that this method can't give.", "These numbers aren't settled, and are only for information. With the Fermi level at the valence-band top, the formation energy came out at 4.93 eV at a charge of +3, 4.57 eV at +2, 3.44 eV at +1 and 3.86 eV at 0. Counted from the valence-band top, the runs put the level (+1/0) at 0.41 eV and the level (0/−1) at 1.27 eV."]}, "run_times": {"this_property": ["Our DFT code, r²SCAN single point (8 atoms, 75 k-points): 9 s on 4 vCPUs (AMD EPYC).", "Our DFT code, HSE06 single point with band energies (8 atoms, 75 k-points, bands at 3 k-points): 45 s on 16 vCPUs (AMD EPYC).", "Our DFT code, r²SCAN single point with band energies (8 atoms, 180 k-points, bands at 4 k-points): 15 s on 4 vCPUs (AMD EPYC).", "Our DFT code, r²SCAN DFPT Γ-point phonons, permittivity and Born charges with their ground state (8 atoms, 128 k-points, further k-points of its own for the field's response): 28 s on 16 vCPUs (AMD EPYC).", "pydefect, finite-size charge corrections, 34 runs: 1 to 4 s each on 4 vCPUs, summing to 90 s.", "Its runs, timed or not, include those on the perfect crystal, and any on an element, but not those behind its hull of competing phases."]}}